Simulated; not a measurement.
{"property": "XPS core-level shifts at a defect", "host": "wurtzite GaN", "formula": "GaN", "space_group": "P6_3mc", "defect": "Be on a site of Ga next to Sn on a site of Ga", "symbol": "Be_Ga–Sn_Ga(0)", "charge": 0, "series": ["Core-level shifts of Sn in wurtzite GaN", "Core-level shifts of Be in wurtzite GaN", "Core-level shifts of the host's atoms around a guest on a site of Ga next to Sn on a site of Ga in wurtzite GaN"], "method": "Every value is calculated by DFT, and not measured, in the plane-wave PAW program VASP 6.6.1. The cell has 156 sites, on a lattice from r²SCAN in our DFT code, with one mean-value k-point, a cutoff of 410 eV, a finer grid for the density than usual and the PAW files Be_GW, Ga_d_GW, N and Sn_d. The start is the lowest state of this charge in an earlier search of many sites, shapes and spins, in r²SCAN and HSE06. Its relaxation is in the meta-GGA r²SCAN, as a closed shell. That state's bonds, charges and core levels are used to choose at most three atoms, within 5.5 Å of the defect. On that structure, r²SCAN, the screened hybrid HSE06 and the GGA PBEsol give each one's binding energy as the difference of two total energies (ΔSCF), without and with a whole core hole. Its electron leaves the cell, the valence electrons relax, and the atoms and the other core electrons are held. The hole has no spin, and there is no spin–orbit coupling. Such an energy holds a constant of the PAW file, so only its shift is given, from a reference in the same supercell. Our own code aligns each cell with the perfect one by its far atoms' core levels, and takes out the potential of a charged defect's images, as Kumagai and Oba's point charges (Phys. Rev. B 89, 195205) in the crystal's calculated static permittivity. Bader charges are from critic2, with the smooth valence density summed in the whole density's basins, so they can differ from all-electron ones. The warm-ups start from neutral atoms' density, which in a charged cell draws a harmless warning from VASP's mixer (BRMIX).", "definitions": "A positive shift is to a higher binding energy. It's that between two peaks of one sample, with one Fermi level, in the limit of few defects. A defect that moves the Fermi level also moves all the peaks together, which isn't counted. A charged defect's own potential is counted, with no screening by free carriers or by a nearby defect of the other sign. The initial-state part is from the Kohn–Sham core level in the ground state, and the screening part is the rest, which is negative where the electrons screen the hole better than at the reference. The final state is the one that an SCF with a closed shell reached, and there are no satellites, widths or intensities. Few atoms lie beside a dilute defect, so a shift doesn't show that its peak could be seen. A small v is a vacancy.", "lab_check": "This method missed its lab check, whose mark was a mean miss of 25%. On 36 shifts of a host's atom with one or two known bonds changed, r²SCAN's mean miss was 0.63 eV, or 56% of the measured shifts' mean size (59% in HSE06 and 52% in PBEsol). Of the 34 that were measured at 0.3 eV or more, it gave 33 the right sign and 1 almost no shift, but it gave the smaller shift of Si–H in silicon the wrong sign. All are lines of O, C, Si, Ge or As, so no metal's line was checked, and none was measured at a lone defect in a bulk crystal. They are of the same bond at a surface, at an interface or in a film, where its strain, screening and charge differ. Our shift was too large in 13 of the 14 where our defect was charged (mostly O–H), and too small in 15 of the 22 where it was neutral. On 6 shifts between two forms of a guest, mostly in heavily doped or implanted samples, r²SCAN's mean miss was 2.55 eV (89%), with every sign right. Most of that miss is from two shifts in SiO₂ between forms of opposite charge, which it made about 2.5 times too large.", "known_error": "In our tests in r²SCAN, a cell about twice as large moved 35 shifts at 16 charged defects by a mean 0.02 eV (1.5% of their mean size) and at most 0.08, and 12 shifts at 6 neutral ones by a mean 0.04 eV (6%) and at most 0.15, at a deep defect in silicon. A cutoff of 600 eV with harder PAW files for the light elements moved 20 shifts by a mean 0.01 eV (0.7%). Like atoms' core levels in the perfect cells differ by up to 0.04 eV, and mostly by under 0.01, so a shift of under 0.1 eV means little. Searching 61 defects again, with three times the random moves, found a lower state at 7 of their 183 stable charges (4%).", "notes": ["For Be 1s, r²SCAN's initial-state shifts are rough, and so are its screening parts. The whole shifts aren't affected."], "lines": [{"line": "Sn 3d", "atom": "Sn1", "which": "the defect's own Sn", "neighbours_in_r²SCAN": "4 N at 2.03 to 2.08 Å", "Bader_charge_in_r²SCAN_e": 1.99, "against": "the line of Sn_Ga(+1) in the same crystal", "shift_eV": {"r²SCAN": -0.48, "HSE06": -0.5, "PBEsol": -0.47}, "agreement_between_methods": "The three methods agree on the sign. They span 0.03 eV, or 6% of their mean size.", "parts_in_r²SCAN_eV": {"initial_state": -0.49, "screening": 0.01}, "alignment_and_images_included_in_r²SCAN_eV": -0.39, "reference_sites_in_r²SCAN": [{"neighbours": "4 N at 2.04 to 2.05 Å", "Bader_charge_e": 2.0}]}, {"line": "Be 1s", "atom": "Be2", "which": "the defect's own Be", "neighbours_in_r²SCAN": "4 N at 1.79 to 1.86 Å", "Bader_charge_in_r²SCAN_e": 1.71, "against": "the line of Be_Ga(-1) in the same crystal", "shift_eV": {"r²SCAN": 0.45, "HSE06": 0.46, "PBEsol": 0.44}, "agreement_between_methods": "The three methods agree on the sign. They span 0.02 eV, or 4% of their mean size.", "alignment_and_images_included_in_r²SCAN_eV": 0.42, "reference_sites_in_r²SCAN": [{"neighbours": "4 N at 1.82 to 1.83 Å", "Bader_charge_e": 1.71}]}, {"line": "N 1s", "atom": "N6", "which": "the N whose bonds the defect changes most, or one of several such, which is on or near a site of its own, 1.9 Å from the nearest part of the defect", "neighbours_in_r²SCAN": "1 Be at 1.86 Å, 2 Ga at 1.95 Å and 1 Sn at 2.03 Å", "Bader_charge_in_r²SCAN_e": -1.68, "against": "the line of N in the perfect crystal", "shift_eV": {"r²SCAN": -0.04, "HSE06": -0.01, "PBEsol": -0.04}, "agreement_between_methods": "The three methods agree that it's within 0.1 eV of zero. They span 0.03 eV.", "parts_in_r²SCAN_eV": {"initial_state": 0.0, "screening": -0.04}, "alignment_and_images_included_in_r²SCAN_eV": 0.03, "reference_sites_in_r²SCAN": [{"neighbours": "4 Ga at 1.95 Å", "Bader_charge_e": -1.61}]}], "structure_in_r²SCAN": {"shape": "One Sn lies on a 4-fold site of Ga, with 4 N at 2.03 to 2.08 Å. One Be lies on a 4-fold site of Ga, with 4 N at 1.79 to 1.86 Å. Those two atoms are 3.15 Å apart.", "largest_force_eV_per_Å": 0.02, "triplet_above_the_closed_shell_at_this_structure_and_k_point_eV": 3.07, "nearest_and_most_shifted_atoms": {"columns": "atom, x, y and z (Å from the defect's middle), Bader charge (e), and initial-state shift (eV; Be 1s, Ga 2p, N 1s and Sn 3d) from its own site in the perfect crystal, or for one of the defect's own atoms from its reference", "rows": ["Sn1 -0.792 -0.457 1.284 +1.99 -0.49", "Be2 0.792 0.457 -1.284 +1.71 +0.43", "N3 2.251 -0.419 -1.843 -1.74 -0.53", "N4 0.762 2.160 -1.843 -1.74 -0.53", "N5 -0.735 -0.425 -1.809 -1.73 -0.32", "N6 0.852 0.493 0.572 -1.68 +0.00", "N7 -2.506 0.485 0.678 -1.60 +0.39", "N8 -0.834 -2.412 0.679 -1.60 +0.39", "N9 -0.831 -0.478 3.360 -1.60 +0.45", "Ga10 2.324 -0.464 -3.783 +1.61 -0.17", "Ga11 0.758 2.249 -3.783 +1.61 -0.17", "Ga12 3.887 0.437 -1.254 +1.61 -0.16", "Ga13 2.320 3.152 -1.253 +1.61 -0.16", "Ga14 -0.805 -0.464 -3.775 +1.60 -0.08", "Ga15 2.324 -2.262 -1.251 +1.61 -0.13", "Ga16 -0.796 3.143 -1.251 +1.61 -0.13", "N17 0.756 0.438 -4.487 -1.61 -0.19", "Ga18 -2.452 0.455 3.969 +1.61 +0.17"]}, "references": {"Be_Ga(-1)": "One Be lies on a 4-fold site of Ga, with 4 N at 1.82 to 1.83 Å.", "Sn_Ga(+1)": "One Sn lies on a 4-fold site of Ga, with 4 N at 2.04 to 2.05 Å."}, "primitive_cell_Å": ["3.1839 0.0000 0.0000", "-1.5920 2.7574 0.0000", "0.0000 0.0000 5.1846"], "supercell_matrix": [[3, -1, 1], [-2, -3, 2], [1, -2, -2]], "nearest_image_Å": 12.6}, "run_times": ["r²SCAN relaxation in VASP, with core levels and a triplet's single point, 3 runs (156 atoms): 864 to 1,132 s each on 16 vCPUs (AMD EPYC, Intel Xeon).", "r²SCAN relaxation of the perfect cell in VASP, with core levels (156 atoms): 701 s on 16 vCPUs (AMD EPYC).", "r²SCAN single point in VASP, and its Bader charges in critic2, 4 runs (156 atoms): 556 to 863 s each on 16 vCPUs (AMD EPYC).", "r²SCAN single points without a core hole and with each, in VASP, from a semilocal warm-up, 4 runs (156 atoms): 855 to 2,338 s each on 16 vCPUs (AMD EPYC, Intel Xeon).", "HSE06 single point without a core hole, in VASP, from a semilocal warm-up, 4 runs (156 atoms): 2,185 to 3,015 s each on 16 vCPUs (AMD EPYC, Intel Xeon).", "HSE06 single point with a core hole, in VASP, from a semilocal warm-up, 6 runs (156 atoms): 1,786 to 4,526 s each on 16 vCPUs (AMD EPYC, Intel Xeon).", "PBEsol single points without a core hole and with each, in VASP, from a semilocal warm-up, 4 runs (156 atoms): 486 to 1,003 s each on 16 vCPUs (AMD EPYC, Intel Xeon).", "PBEsol single point without a core hole, in VASP, from a semilocal warm-up (156 atoms): 181 s on 16 vCPUs (Intel Xeon)."]}